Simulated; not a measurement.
{"formula": "Fe3Co", "space_group": "P4/nmm", "property": "relaxed structure and formation energy", "method": {"name": "r²SCAN", "program": "dft", "known_error": "On magnetic metals in our tests, it missed measured formation enthalpies by 0.08 eV per atom and volumes by 2% on average. Its competing phases and elements may have used one too. Put on one zero, their energies agreed within 0.13 meV per atom in nine of ten, but about one magnetic run in fifty ended in another state."}, "notes": ["A learned potential took the relaxation's first steps, and DFT finished it. No distortion of lower symmetry was looked for, except any that an order of spins or orbitals brings, so the crystal may be unstable against one.", "The hull is built from a list of measured and predicted phases of these elements, in the same method. Most of those were relaxed by a learned potential and then loosely by DFT, which in a few left the potential's cell as it was.", "In our tests the cohesive energies of 22 transition metals missed by 0.4 eV per atom on average, and a compound carries its elements' errors in proportion.", "The states at the Fermi level are averaged over about 0.1 eV.", "A label such as Fe1 counts that element's sites, in the structure's order.", "The formation energy is relative to ferromagnetic bcc Fe and ferromagnetic fcc Co (lower in r²SCAN than its usual form).", "r²SCAN puts the magnetic metals Cr, Fe and Co too low in energy beside many of their compounds, so one that has been made can seem unstable, most of all where that element is among its competing phases. In our tests, the formation energies of CoSb, Co₂P, Zr₂Co, HfCo₂, FeGe, FeSi and Cr₃Si lay about 0.1 to 0.2 eV per atom above measured ones, but those of Pt's alloys with Cr or Fe (CrPt₃, FePt, FePt₃ and Fe₃Pt) lay about as far below.", "r²SCAN can give a metal moments that are too large, or that the real one lacks, and can choose the wrong order."], "values": {"formation_energy_eV_per_atom": -0.131, "energy_above_hull_meV_per_atom": 0, "cohesive_energy_eV_per_atom": 4.81, "band_gap_eV": 0.0, "states_at_fermi_level_per_eV_per_atom": 0.38, "unenhanced_sommerfeld_coefficient_mJ_per_K2_per_mol_of_atoms": 0.89, "density_g_per_cm3": 8.17, "volume_Å3_per_atom": 11.51, "magnetic_order": "ferromagnetic", "kind_of_order_is_decided_in_this_method": true, "net_moment_μB_per_formula_unit": 9.92, "dimensions_of_bonding": 3, "is_polar": false, "nearest_neighbours_Å": {"Fe–Co": 2.44, "Fe–Fe": 2.46}, "neighbours": {"Fe1": "13 Fe (8 at 2.46 to 2.48 and 5 at 2.83 to 2.90 Å) and 1 Co at 2.88 Å", "Fe2": "5 Co (4 at 2.44 and 1 at 2.89 Å) and 9 Fe (4 at 2.50, 1 at 2.81 and 4 at 2.83 Å)", "Fe3": "4 Co at 2.45 Å and 10 Fe (4 at 2.48 and 6 at 2.81 to 2.90 Å)", "Co": "10 Fe (8 at 2.44 to 2.45 and 2 at 2.88 to 2.89 Å) and 4 Co at 2.83 Å"}, "lowest_mixture_of_other_formulas": [{"formula": "Fe5Co2", "space_group": "R-3m", "share_of_atoms": 0.583, "formation_energy_eV_per_atom": -0.146, "structure_is_from": "Alexandria"}, {"formula": "Fe4Co", "space_group": "I4/mmm", "share_of_atoms": 0.417, "formation_energy_eV_per_atom": -0.109, "structure_is_from": "Alexandria"}], "energy_above_that_mixture_meV_per_atom": 0}, "measured": ["Measured on Fe0.75Co0.25 (alloy, Im-3m): saturation moment per atom 2.45 μB (magnetization).", "Measured on Fe3Co (phase not stated): saturation moment per atom 2.5 μB (approximate peak value of Fe-Co alloys near this composition)."], "structure": {"origin_choice": 2, "cell": {"a": 2.831, "c": 11.488}, "sites": [["Fe", "2c", 0.25, 0.25, 0.0622], ["Fe", "2c", 0.25, 0.25, 0.5653], ["Fe", "2c", 0.25, 0.25, 0.81], ["Co", "2c", 0.25, 0.25, 0.3133]], "relaxed_in": "r²SCAN", "before_relaxation": {"source": "a calculated one from the Alexandria database", "space_group": "P4/nmm", "origin_choice": 2, "cell": {"a": 2.839, "c": 11.477}, "sites": [["Fe", "2c", 0.25, 0.25, 0.0623], ["Fe", "2c", 0.25, 0.25, 0.5639], ["Fe", "2c", 0.25, 0.25, 0.8114], ["Co", "2c", 0.25, 0.25, 0.3127]]}}, "notes_on_the_results": {"notes": ["Another structure of this formula, one from the Materials Project in space group P4/mmm, lies 5 meV per atom above the crystal, which counts as a tie, and has nearly the same volume."]}, "run_times": {"relaxation_and_ground_state": ["The learned potential PET-OMat, first guess at the structure, which DFT may not use (8 atoms): 11 s on 4 vCPUs (AMD EPYC).", "r²SCAN single point, 21 runs: from 11 s (8 atoms, 98 k-points, spin-polarised) to 31 s (16 atoms, 242 k-points, spin-polarised, light settings) on 4 vCPUs (AMD EPYC), summing to 7.7 min.", "r²SCAN single point, 14 runs (16 atoms, spin-polarised): from 11 s to 31 s (both of those: 256 k-points, light settings) on 16 vCPUs (AMD EPYC), summing to 3.7 min.", "r²SCAN relaxation, 3 runs (spin-polarised): from 13 s (8 atoms, 392 k-points, 6 steps) to 27 s (16 atoms, 243 k-points, 7 steps) on 16 vCPUs (AMD EPYC), summing to 61 s.", "r²SCAN single point, 3 runs (spin-polarised, light settings): from 60 s (16 atoms, 242 k-points) to 4.9 min (8 atoms, 484 k-points) on 4 vCPUs (AMD EPYC), summing to 11 min.", "r²SCAN single point, 4 runs (spin-polarised, light settings): from 66 s to 2.3 min (both of those: 16 atoms, 242 k-points) on 16 vCPUs (AMD EPYC), summing to 7.2 min.", "r²SCAN single point, with its SCF unconverged, 2 runs (16 atoms, 242 k-points, spin-polarised, light settings): 3.5 to 3.9 min each on 4 vCPUs (AMD EPYC).", "r²SCAN single point with band energies (8 atoms, 864 k-points, bands at 207 k-points, spin-polarised): 14 s on 16 vCPUs (AMD EPYC).", "Together these used 5.0 vCPU-hours."]}}